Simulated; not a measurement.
{"formula": "CaAl2O4", "space_group": "P2_1/m", "property": "band gap's change with temperature", "method": {"name": "the non-adiabatic theory of Allen, Heine and Cardona, with r²SCAN's electrons and harmonic phonons from displaced atoms in a supercell, and a learned potential's thermal expansion", "program": "VASP 6.6.1, with our DFT code for the Born charges, the electronic permittivity and the expansion's effect on the gap; UPET 0.3.1 for the learned potentials; phonopy 4.13.0 to test the phonons; and our own scripts for the force constants, the longest polar waves, Fröhlich's estimate and the expansion", "known_error": "In our tests on tetrahedral group IV, III–V and II–VI semiconductors, 12 slopes near 300 K were typically 12% off measurement, mostly too gentle, and 15 zero-point shifts 40% off (most against the values in Miglio et al., arXiv:2011.12765), mostly too large in size, but other crystals may err far more: in LiH the method missed nearly all of the gap's measured fall from 0 to 300 K."}, "notes": ["Each shift, and each change of the cell, is from the static crystal, whose atoms are at rest. A band edge's shift is positive upward in energy. The edges' wave vectors are the ground state's, and a real or warm crystal may order its valleys otherwise. Excitons, spin–orbit coupling and the phonons' anharmonicity are left out.", "The thermal expansion is by the quasi-harmonic approximation to first order, in the learned potential PET-OMAD, on a structure that the potential relaxed and DFT didn't. Its strains are put on the cell that is given, and DFT gives their effect on the gap.", "Such potentials' expansions are typically 10 to 20% off measurement, and sometimes far more, and they often err on which axis expands more.", "The phonons were calculated in one supercell, of 112 atoms and with one wave vector for its electrons, and interpolated to a mesh of 14×22×12, with a correction for longer polar waves.", "A broadening of the levels by 20 meV leaves the polar phonons' part of the slope unsure by about 20%, and usually too steep.", "Fröhlich's binding, αħω, is what the field of the polar phonons alone would give a carrier at its band edge, and is only for comparison. Its mass is the square of the mean of √m over directions and over the edge's bands, a polar phonon's energy from the edge.", "A band edge's k is in the reciprocal vectors of the cell that is given.", "The gap at 300 K is the ground state's gap plus the shift, so it has that gap's error.", "The remaining notes are on the crystal's structure and ground state.", "The gap in r²SCAN is typically 20 to 30% too narrow, by our tests."], "values": {"slope_at_300_K_meV_per_K": -0.56, "zero_point_shift_meV": -677, "shift_at_300_K_meV": -754, "change_from_0_to_300_K_meV": -77, "band_gap_at_300_K_in_r²SCAN_eV": 4.95, "by_vibrations_at_a_fixed_lattice": {"slope_at_300_K_meV_per_K": -0.49, "zero_point_shift_meV": -657, "shift_at_300_K_meV": -724}, "by_thermal_expansion": {"slope_at_300_K_meV_per_K": -0.07, "zero_point_shift_meV": -19, "shift_at_300_K_meV": -30}, "valence_edge_at_a_fixed_lattice": {"at": "the zone-boundary point k = (0, 0, 0.5)", "slope_at_300_K_meV_per_K": 0.24, "zero_point_shift_meV": 360, "shift_at_300_K_meV": 392}, "conduction_edge_at_a_fixed_lattice": {"at": "a point near k = (0, 0.26, 0)", "slope_at_300_K_meV_per_K": -0.25, "zero_point_shift_meV": -297, "shift_at_300_K_meV": -333}, "frohlich_coupling": {"hole": 3.7, "electron": 3.6}, "frohlich_binding_meV": {"hole": 323, "electron": 310}, "frohlich_mass_m_e": {"hole": 1.8, "electron": 1.6}, "mean_electronic_permittivity": 3.1, "mean_static_permittivity": 9.8, "mean_polar_phonon_meV": 87, "mean_phonon_meV": 55, "rms_displacement_along_one_axis_pm": {"O": {"0 K": 4.9, "300 K": 6.3}, "Al": {"0 K": 4.1, "300 K": 5.6}, "Ca": {"0 K": 4.5, "300 K": 7.0}}, "volume_change_in_a_learned_potential_percent": {"0 K": 1.03, "300 K": 1.44}, "axes_change_at_300_K_in_a_learned_potential_percent": {"a": 0.44, "b": 0.51, "c": 0.47}}, "structure": {"cell": {"a": 5.559, "b": 3.761, "c": 7.052, "beta": 101.4}, "sites": [["Ca", "2e", 0.2313, 0.25, 0.4282], ["Al", "2e", 0.3464, 0.25, 0.8712], ["Al", "2e", 0.8442, 0.25, 0.8877], ["O", "2e", 0.0424, 0.25, 0.6969], ["O", "2e", 0.1433, 0.25, 0.0746], ["O", "2e", 0.5568, 0.25, 0.6934], ["O", "2e", 0.6421, 0.25, 0.0715]], "relaxed_in": "r²SCAN", "starting_structure": "a calculated one from the Materials Project"}, "ground_state": {"method": "r²SCAN", "program": "our DFT code", "energy_above_hull_meV_per_atom": 0, "band_gap_eV": 5.7, "magnetic_order": "none"}, "notes_on_the_results": {"notes": ["A second learned potential, PET-OMat, gives its own expansion, likewise of a structure that it relaxed, which moves the gap by −12 meV at 0 K and −19 meV at 300 K, with a slope of −0.043 meV/K.", "Halving that mesh moves the shifts at 0 and 300 K by 11 and 10 meV, and the slope by 0.04 meV/K.", "In VASP's runs for the vibrations, the gap between the wave vectors of the ground state's edges is 5.71 eV before any shift."]}, "run_times": {"this_property": ["Our DFT code, r²SCAN single point, 8 runs (14 atoms): from 6 s (60 k-points) to 35 s (280 k-points) on 4 vCPUs, summing to 1.8 min.", "Our DFT code, r²SCAN DFPT permittivity and Born charges with their ground state (14 atoms, 60 k-points): 47 s on 16 vCPUs (AMD EPYC).", "The learned potential PET-OMAD, relaxation, and quasi-harmonic phonons in supercells (14-atom unit cell): 2.4 min on 4 vCPUs (Intel Xeon).", "Our DFT code, r²SCAN single point with band energies, 8 runs (14 atoms, 60 k-points): from 2 s (bands at 1 k-point) to 27 s (bands at 77 k-points) on 4 vCPUs, summing to 84 s.", "The learned potential PET-MAD, relaxation, and quasi-harmonic phonons in supercells (14-atom unit cell): 3.1 min on 4 vCPUs (Intel Xeon).", "The learned potential PET-OMat, relaxation, and quasi-harmonic phonons in supercells (14-atom unit cell): 2.1 min on 4 vCPUs (Intel Xeon)."]}}